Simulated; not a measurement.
{"formula": "In2Ta3Se6", "space_group": "R32", "property": "relaxed structure and formation energy", "method": {"name": "r²SCAN", "program": "dft", "known_error": "On layered and molecular crystals in our tests, it missed measured formation enthalpies by 0.09 eV per atom on average, and without dispersion forces made volumes 4% too large. Its competing phases and elements may have used any of our builds. Put on one zero, their energies agreed within 0.13 meV per atom in nine of ten, but about one magnetic run in fifty ended in another state."}, "notes": ["A learned potential took the relaxation's first steps, and DFT finished it. No distortion of lower symmetry was looked for, except any that an order of spins or orbitals brings, so the crystal may be unstable against one.", "The values with spin–orbit coupling rest on a further run, with no atom moved. All the others leave it out.", "The hull is built from a list of measured and predicted phases of these elements, in the same method. Most of those were relaxed by a learned potential and then loosely by DFT, which in a few left the potential's cell as it was.", "In our tests the cohesive energies of 22 transition metals missed by 0.4 eV per atom on average, and a compound carries its elements' errors in proportion.", "The states at the Fermi level are averaged over about 0.1 eV.", "A label such as Ta1 counts that element's sites, in the structure's order.", "The formation energy is relative to tetragonal In, bcc Ta and trigonal Se."], "caution": "Some of these results are doubtful; see the notes after them.", "values": {"formation_energy_eV_per_atom": -0.801, "energy_above_hull_meV_per_atom": 3, "cohesive_energy_eV_per_atom": 4.79, "band_gap_eV": 0.0, "states_at_fermi_level_per_eV_per_atom": 0.29, "unenhanced_sommerfeld_coefficient_mJ_per_K2_per_mol_of_atoms": 0.69, "density_g_per_cm3": 7.64, "volume_Å3_per_atom": 24.63, "magnetic_order": "none", "formation_energy_with_spin_orbit_eV_per_atom": -0.796, "band_gap_with_spin_orbit_eV": 0.0, "states_at_fermi_level_with_spin_orbit_per_eV_per_atom": 0.29, "dimensions_of_bonding": 2, "is_polar": false, "nearest_neighbours_Å": {"Ta–Se": 2.6, "In–Se": 2.98}, "neighbours": {"In": "3 Se at 2.98 Å and 3 In at 3.61 Å", "Ta1": "6 Se at 2.62 Å and 6 Ta at 3.49 Å [TaSe₆ trigonal prism]", "Ta2": "6 Se at 2.60 Å and 6 Ta at 3.49 Å [TaSe₆ trigonal prism]", "Se": "3 Ta (2 at 2.60 and 1 at 2.62 Å) and 1 In at 2.98 Å"}, "shortest_distances_of_other_pairs_Å": {"In–Ta": 3.83}, "lowest_mixture_of_other_formulas": [{"formula": "InTaSe2", "space_group": "P-6m2", "share_of_atoms": 0.545, "formation_energy_eV_per_atom": -0.745, "structure_is_from": "the Materials Project"}, {"formula": "InTa3Se6", "space_group": "P6_3/mcm", "share_of_atoms": 0.455, "formation_energy_eV_per_atom": -0.875, "structure_is_by_analogy": true}], "energy_above_that_mixture_meV_per_atom": 3}, "structure": {"cell": {"a": 6.038, "c": 25.743}, "sites": [["In", "6c", 0, 0, 0.1487], ["Ta", "3a", 0, 0, 0], ["Ta", "6c", 0, 0, 0.3331], ["Se", "18f", 0.0036, 0.3345, 0.2692]], "relaxed_in": "r²SCAN", "before_relaxation": {"source": "a guess, made by putting other elements into another crystal's structure, and relaxing or resizing it with learned potentials", "space_group": "R32", "cell": {"a": 6.072, "c": 25.21}, "sites": [["In", "6c", 0, 0, 0.1667], ["Ta", "3a", 0, 0, 0], ["Ta", "6c", 0, 0, 0.3336], ["Se", "18f", 0.0001, 0.3329, 0.2681]]}}, "notes_on_the_results": {"notes": ["The crystal's relaxation moved far from the starting structure.", "Through its 3 Se, In shares a face with 1 Ta, and corners with 6 Ta. Through its 6 Se, Ta1 shares faces with 2 In, and edges with 6 Ta. Through its 6 Se, Ta2 shares edges with 6 Ta, and corners with 6 In.", "The strongest bonds, judged by their lengths, form layers, and the shortest contact between those is In–In at 3.61 Å.", "Another structure of this formula, one from the Materials Project in space group P-6m2, lies 24 meV per atom above the crystal.", "No lower state came from starting with parallel spins."]}, "run_times": {"relaxation_and_ground_state": ["The learned potential PET-MAD, first guess at the structure, which DFT may not use (11 atoms): 12 s on 4 vCPUs (AMD EPYC).", "r²SCAN single point, 4 runs (11 atoms): from 29 s (49 k-points, spin-polarised) to 54 s (196 k-points, spin-polarised, light settings) on 4 vCPUs (Intel Xeon), summing to 2.6 min.", "r²SCAN relaxation, 2 runs (11 atoms): 18 s (320 k-points, 3 steps) and 32 s (196 k-points, 10 steps) on 16 vCPUs (Intel Xeon).", "r²SCAN single point with band energies (11 atoms, 196 k-points, bands at 98 k-points): 25 s on 16 vCPUs (Intel Xeon).", "r²SCAN single point with density of states (11 atoms, 108 k-points, 864-point k-mesh for the density of states): 19 s on 16 vCPUs (Intel Xeon).", "r²SCAN+SOC single point with density of states (11 atoms, 108 k-points, 864-point k-mesh for the density of states): 94 s on 16 vCPUs (Intel Xeon).", "Together these used 61 vCPU-minutes."]}}